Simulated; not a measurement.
{"formula": "C18H17NO2S", "space_group": "P2_1", "property": "electric field gradients and quadrupole couplings", "method": {"name": "r²SCAN+rVV10", "program": "dft", "known_error": "In our tests on 74 crystals, 83 quadrupole couplings of various elements lay typically 10% from the measured ones, and within 25% four times in five, though small ones can be far off."}, "notes": ["The gradients are for atoms at rest. Vzz is the tensor's principal value of largest size. A coupling is the size of eQVzz/h, for the isotope's tabulated quadrupole moment Q (Stone, IAEA, INDC(NDS)-0833, 2021). A site's number counts its element's sites in the structure's order.", "Our tests had no ²H, and no ¹⁴N in a molecule. Where water or a CH₃, NH₃ or NH₄ group turns, a measured coupling is an average, and can be far smaller.", "The remaining notes are on the crystal's structure and ground state.", "In a crystal of molecules, the gap in r²SCAN+rVV10 was typically 35 to 45% narrower than by G₀W₀ in our tests."], "caution": "Some of these results are doubtful; see the notes after them.", "values": {"sites": {"C1": {"Vzz_1e21_V_per_m2": 3.04, "asymmetry": 0.14}, "C2": {"Vzz_1e21_V_per_m2": 2.28, "asymmetry": 0.38}, "C3": {"Vzz_1e21_V_per_m2": 3.21, "asymmetry": 0.04}, "C4": {"Vzz_1e21_V_per_m2": 2.01, "asymmetry": 0.96}, "C5": {"Vzz_1e21_V_per_m2": 2.79, "asymmetry": 0.23}, "C6": {"Vzz_1e21_V_per_m2": 2.63, "asymmetry": 0.21}, "C7": {"Vzz_1e21_V_per_m2": 3.26, "asymmetry": 0.01}, "C8": {"Vzz_1e21_V_per_m2": -3.0, "asymmetry": 0.05}, "C9": {"Vzz_1e21_V_per_m2": -2.76, "asymmetry": 0.41}, "C10": {"Vzz_1e21_V_per_m2": 0.79, "asymmetry": 0.46}, "C11": {"Vzz_1e21_V_per_m2": 3.25, "asymmetry": 0.06}, "C12": {"Vzz_1e21_V_per_m2": 2.65, "asymmetry": 0.11}, "C13": {"Vzz_1e21_V_per_m2": 1.77, "asymmetry": 0.32}, "C14": {"Vzz_1e21_V_per_m2": -3.05, "asymmetry": 0.89}, "C15": {"Vzz_1e21_V_per_m2": 2.08, "asymmetry": 0.41}, "C16": {"Vzz_1e21_V_per_m2": 2.46, "asymmetry": 0.37}, "C17": {"Vzz_1e21_V_per_m2": 2.91, "asymmetry": 0.17}, "C18": {"Vzz_1e21_V_per_m2": 5.07, "asymmetry": 0.17}, "H1": {"Vzz_1e21_V_per_m2": 2.84, "asymmetry": 0.04, "isotope": "2H", "quadrupole_coupling_size_MHz": 0.196, "highest_NQR_line_MHz": 0.149}, "H2": {"Vzz_1e21_V_per_m2": 3.41, "asymmetry": 0.22, "isotope": "2H", "quadrupole_coupling_size_MHz": 0.236, "highest_NQR_line_MHz": 0.19}, "H3": {"Vzz_1e21_V_per_m2": 2.89, "asymmetry": 0.06, "isotope": "2H", "quadrupole_coupling_size_MHz": 0.2, "highest_NQR_line_MHz": 0.153}, "H4": {"Vzz_1e21_V_per_m2": 2.8, "asymmetry": 0.09, "isotope": "2H", "quadrupole_coupling_size_MHz": 0.194, "highest_NQR_line_MHz": 0.149}, "H5": {"Vzz_1e21_V_per_m2": 2.81, "asymmetry": 0.03, "isotope": "2H", "quadrupole_coupling_size_MHz": 0.194, "highest_NQR_line_MHz": 0.147}, "H6": {"Vzz_1e21_V_per_m2": 2.83, "asymmetry": 0.07, "isotope": "2H", "quadrupole_coupling_size_MHz": 0.195, "highest_NQR_line_MHz": 0.15}, "H7": {"Vzz_1e21_V_per_m2": 2.79, "asymmetry": 0.03, "isotope": "2H", "quadrupole_coupling_size_MHz": 0.193, "highest_NQR_line_MHz": 0.146}, "H8": {"Vzz_1e21_V_per_m2": 2.8, "asymmetry": 0.02, "isotope": "2H", "quadrupole_coupling_size_MHz": 0.193, "highest_NQR_line_MHz": 0.146}, "H9": {"Vzz_1e21_V_per_m2": 2.9, "asymmetry": 0.06, "isotope": "2H", "quadrupole_coupling_size_MHz": 0.2, "highest_NQR_line_MHz": 0.153}, "H10": {"Vzz_1e21_V_per_m2": 2.86, "asymmetry": 0.07, "isotope": "2H", "quadrupole_coupling_size_MHz": 0.198, "highest_NQR_line_MHz": 0.151}, "H11": {"Vzz_1e21_V_per_m2": 2.72, "asymmetry": 0.03, "isotope": "2H", "quadrupole_coupling_size_MHz": 0.188, "highest_NQR_line_MHz": 0.143}, "H12": {"Vzz_1e21_V_per_m2": 2.85, "asymmetry": 0.06, "isotope": "2H", "quadrupole_coupling_size_MHz": 0.197, "highest_NQR_line_MHz": 0.151}, "H13": {"Vzz_1e21_V_per_m2": 2.77, "asymmetry": 0.06, "isotope": "2H", "quadrupole_coupling_size_MHz": 0.191, "highest_NQR_line_MHz": 0.146}, "H14": {"Vzz_1e21_V_per_m2": 2.71, "asymmetry": 0.01, "isotope": "2H", "quadrupole_coupling_size_MHz": 0.187, "highest_NQR_line_MHz": 0.141}, "H15": {"Vzz_1e21_V_per_m2": 2.86, "asymmetry": 0.07, "isotope": "2H", "quadrupole_coupling_size_MHz": 0.198, "highest_NQR_line_MHz": 0.152}, "H16": {"Vzz_1e21_V_per_m2": 2.7, "asymmetry": 0.08, "isotope": "2H", "quadrupole_coupling_size_MHz": 0.186, "highest_NQR_line_MHz": 0.144}, "H17": {"Vzz_1e21_V_per_m2": 2.75, "asymmetry": 0.06, "isotope": "2H", "quadrupole_coupling_size_MHz": 0.19, "highest_NQR_line_MHz": 0.145}, "O1": {"Vzz_1e21_V_per_m2": -14.0, "asymmetry": 0.17, "isotope": "17O", "quadrupole_coupling_size_MHz": 8.68, "highest_NQR_line_MHz": 2.59}, "O2": {"Vzz_1e21_V_per_m2": 15.4, "asymmetry": 0.4, "isotope": "17O", "quadrupole_coupling_size_MHz": 9.54, "highest_NQR_line_MHz": 2.78}, "N": {"Vzz_1e21_V_per_m2": -7.75, "asymmetry": 0.31, "Vzz_axis": "at 87° to the line to its nearest atom, an H", "isotope": "14N", "quadrupole_coupling_size_MHz": 3.83, "highest_NQR_line_MHz": 3.17}, "S": {"Vzz_1e21_V_per_m2": -27.1, "asymmetry": 0.6, "isotope": "33S", "quadrupole_coupling_size_MHz": 45.5, "highest_NQR_line_MHz": 24.1}}}, "structure": {"cell": {"a": 5.646, "b": 7.873, "c": 16.505, "beta": 96.91}, "sites": [["C", "2a", 0.0021, 0, 0.2997], ["C", "2a", 0.0384, 0.5912, 0.9938], ["C", "2a", 0.0849, 0.5425, 0.9166], ["C", "2a", 0.065, 0.7067, 0.2657], ["C", "2a", 0.1375, 0.1609, 0.6986], ["C", "2a", 0.1353, 0.8765, 0.2655], ["C", "2a", 0.2028, 0.4544, 0.6667], ["C", "2a", 0.1974, 0.5506, 0.0629], ["C", "2a", 0.1876, 0.5788, 0.2188], ["C", "2a", 0.227, 0.8404, 0.5205], ["C", "2a", 0.2711, 0.2847, 0.6651], ["C", "2a", 0.2913, 0.4517, 0.9068], ["C", "2a", 0.3169, 0.4461, 0.255], ["C", "2a", 0.3576, 0.4354, 0.3448], ["C", "2a", 0.4081, 0.4622, 0.0536], ["C", "2a", 0.4178, 0.9234, 0.8742], ["C", "2a", 0.4502, 0.4129, 0.9755], ["C", "2a", 0.4744, 0.7687, 0.5429], ["H", "2a", 0.0403, 0.0779, 0.1356], ["H", "2a", 0.0174, 0.7104, 0.1275], ["H", "2a", 0.0564, 0.132, 0.2988], ["H", "2a", 0.1222, 0.1629, 0.999], ["H", "2a", 0.0982, 0.7755, 0.5541], ["H", "2a", 0.1888, 0.0281, 0.6976], ["H", "2a", 0.1728, 0.8209, 0.4555], ["H", "2a", 0.2209, 0.9761, 0.5339], ["H", "2a", 0.3114, 0.5515, 0.6432], ["H", "2a", 0.2938, 0.912, 0.2383], ["H", "2a", 0.2638, 0.8552, 0.8918], ["H", "2a", 0.3293, 0.415, 0.8463], ["H", "2a", 0.4305, 0.2486, 0.6387], ["H", "2a", 0.3551, 0.0383, 0.8411], ["H", "2a", 0.3859, 0.8451, 0.0309], ["H", "2a", 0.393, 0.3315, 0.4896], ["H", "2a", 0.4786, 0.6329, 0.5311], ["O", "2a", 0.3125, 0.5453, 0.3925], ["O", "2a", 0.453, 0.2849, 0.37], ["N", "2a", 0.1402, 0.6163, 0.137], ["S", "2a", 0.4566, 0.2891, 0.2008]], "relaxed_in": "r²SCAN+rVV10", "starting_structure": "a measured one from the Crystallography Open Database"}, "ground_state": {"method": "r²SCAN+rVV10", "program": "dft", "energy_above_hull_meV_per_atom": 186, "magnetic_order": "none"}, "notes_on_the_results": {"notes": ["By Löwdin's projections, N's p orbital along the axis of Vzz holds 1.60 electrons, and the two across it 1.23 each on average. These counts move charge from anions to cations, so they compare only between sites with like neighbours, and to about 0.03 electron. In our tests such counts followed large changes of a gradient, but not always those of about 10%.", "Where the asymmetry is near 1, Vzz's sign and axis say little.", "The remaining notes are on the crystal's structure and ground state.", "Its volume ends 7% smaller than in the measured structure from which it began. The calculation leaves out thermal and zero-point expansion."]}, "run_times": {"this_property": ["r²SCAN+rVV10 single point with electric field gradients (78 atoms, 56 k-points): 57 s on 16 vCPUs (Intel Xeon).", "r²SCAN+rVV10 single point (78 atoms, 56 k-points): 50 s on 16 vCPUs (Intel Xeon).", "Together these used 29 vCPU-minutes."]}}